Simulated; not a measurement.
{"step": "CHCHCHCCHCH* → CHCHCCHCHC* + H*", "face": "Rh(100)", "about": "Part of a network of reactions for the thermal atomic layer deposition of Rh on itself. The slab was cut from the crystal at rev-vdW-DF2's lattice (a = 3.811 Å), and is 7.6 Å thick, with its lowest 60% of atoms held. In rev-vdW-DF2 its surface energy is 14% above that of the lowest face that was tried, (111). In rev-vdW-DF2's tests of this slab with Cl, CO and an adatom, a finer k-mesh than the energies' moved an energy of adsorption by up to 0.01 eV (0.6%), a wider cell (where the site was the same) by 0.007 eV (0.4%), and more held layers by 0.02 eV (1.1%), where the percentages are of those energies' mean size.", "method": "Plane-wave PAW DFT in our DFT code. rev-vdW-DF2 made the structures and vibrations, from starts that learned potentials proposed, and r²SCAN+rVV10, optB88-vdW and RPBE are single points on those structures. optB88-vdW is close kin to rev-vdW-DF2, so their agreement shows little, and RPBE has no dispersion, so it binds large fragments too weakly. A star marks what is adsorbed. Each fragment is alone in its cell on a clean face, where a film that grows is crowded and rough. Energies are electronic, with no zero-point energy unless they say so. The slab is Rh80, with its lowest 48 atoms held, in a cell of 1.16 nm² by 25 Å, with a dipole correction. Its k-mesh is 2×2 shifted for structures and 3×3 for energies, which are extrapolated from a Gaussian smearing of 0.2 eV. Each energy had a search for lower electronic states. rev-vdW-DF2's also tested for a magnet, and the other methods have spin only where it found one. Wavenumbers are with the slab held still, so by the reduced mass the stretch of a bond to one of its atoms is too low, by up to about half where that atom is much the lighter. Reactants and products are each at their lowest found, and apart, from runs that aren't among those timed here. Atoms count as bonded within 1.22 times the sum of their covalent radii plus 0.1 Å, and hollows of different stacking aren't told apart.", "search": "The learned potential PET-MAD began 18 scans and 40 guesses with the bonds half made, and refined the lowest, which it also tried at 24 other places. Another learned potential climbed from 32 copies of the lowest tops. DFT tried 4 of the lowest paths, and a lower one may exist. Moves between sites and conformers are taken to be faster than the step. One calculator jumped between all these structures, which is the likely cause of any warning on its trajectory's energy.", "known_errors": ["Against 15 barriers of small molecules on Ru, Rh, Ir and NiAl, derived from measurements (three are those of functionals that match molecular beams, one of them RPBE), the mean absolute error was 0.41 eV (46% of the mean size) in rev-vdW-DF2, 0.50 (55%) in r²SCAN+rVV10, 0.35 (39%) in optB88-vdW and 0.16 (18%) in RPBE. On average rev-vdW-DF2 put the 7 from the gas 0.56 eV (77%) too low, the 5 splittings on the surface 0.29 eV (31%) too low and the 3 recombinations 0.28 eV (22%) too high. In rev-vdW-DF2, 29 differences between them of over 0.2 eV (0.87 on average) were 58% off, and 86% had the right sign. So rev-vdW-DF2 missed our pass mark (0.2 eV and 25%, with differences under 50% off and 85% right in sign). RPBE met it. Trends between faces are barely tested. No measured case had a halogen, a precursor or a large ligand, or was on Mo or a silicide.", "A random 162 steps were searched again on PET-MAD alone, about three times as hard and from another seed. In rev-vdW-DF2 its top was over 0.1 eV lower (about 14% of a typical barrier) in 24, and that much higher in 11. Only 10 of the lower ones were converged saddles that lead to the products, and those were at most 0.5 eV lower.", "As a test of the program alone, VASP made r²SCAN+rVV10 single points on the same structures for 1099 steps of smaller fragments without spin. Its barriers differed from our DFT code's by a mean 0.004 eV (0.6% of their mean size), and by at most 0.03."], "outcome": "The top is a saddle that was converged on DFT's forces, with a negative curvature along its mode. DFT relaxations from its two sides gave the structures before and after it. Those could stop at 0.05 eV/Å, so either may be a shelf and no true minimum.", "top_above_the_reactants_eV": {"rev-vdW-DF2": 0.59, "r²SCAN+rVV10": 0.6, "optB88-vdW": 0.73, "RPBE": 0.66, "range": "0.14 eV, 22% of their mean size (0.14 eV without RPBE)"}, "reaction_energy_eV": {"rev-vdW-DF2": -0.16, "r²SCAN+rVV10": -0.21, "optB88-vdW": -0.05, "RPBE": -0.09, "range": "0.16 eV, 125% of their mean size (0.16 eV without RPBE)", "signs": "agree"}, "rates": {"about": "By transition-state theory, at kT/h over the highest in free energy of the top and the two sides, with no tunnelling, diffusion or count of equivalent paths. Where two fragments meet, a constant is per site, and is to be multiplied by both coverages. The adsorbate's atoms vibrate harmonically on a rigid slab, with imaginary modes and those under 50 cm⁻¹ raised to that, which understates the entropy of what is loosely bound.", "°C": [200, 300, 400], "forward": {"rev-vdW-DF2_zero_point_change_to_the_top_eV": -0.19, "rev-vdW-DF2_prefactor_over_the_top_at_300_°C_per_s": "9.2e+12", "log10_rate_constant_per_s": {"rev-vdW-DF2": [8.6, 9.5, 10.0], "r²SCAN+rVV10": [8.5, 9.4, 10.0], "optB88-vdW": [7.1, 8.2, 9.0], "RPBE": [7.8, 8.8, 9.5], "range": [1.5, 1.3, 1.0], "range_without_RPBE": [1.5, 1.3, 1.0]}}, "backward": {"rev-vdW-DF2_zero_point_change_to_the_top_eV": -0.03, "rev-vdW-DF2_prefactor_over_the_top_at_300_°C_per_s": "6.5e+12", "log10_rate_constant_per_s": {"rev-vdW-DF2": [5.1, 6.5, 7.5], "r²SCAN+rVV10": [4.5, 6.0, 7.0], "optB88-vdW": [4.8, 6.3, 7.3], "RPBE": [5.1, 6.5, 7.5], "range": [0.6, 0.5, 0.5], "range_without_RPBE": [0.6, 0.5, 0.5]}}}, "in_rev-vdW-DF2": {"apart": {"CHCHCHCCHCH*": "C to 2 Rh (×3); C to 1 Rh (×3)", "CHCHCCHCHC*": "C to 4 Rh; C to 1 Rh (×3); C to 2 Rh (×2)", "H*": "H to 2 Rh"}, "along_the_path": {"before": {"eV_against_the_top_on_the_structures_mesh": -0.27, "parting_C10–H11_Å": 1.1, "bonded": "C to 2 Rh (×3); C to 1 Rh (×3)"}, "top": {"eV_against_the_top_on_the_structures_mesh": 0.0, "parting_C10–H11_Å": 1.48, "bonded": "C to 2 Rh (×2); C to 1 Rh (×3); C to 4 Rh; H to 2 Rh"}, "after": {"eV_against_the_top_on_the_structures_mesh": -0.65, "parting_C10–H11_Å": 2.93, "bonded": "C to 2 Rh (×2); C to 1 Rh (×3); C to 4 Rh; H to 2 Rh"}}, "at_the_top": {"bonds_to_the_slab_Å": {"C1–Rh(s)": [2.06, 2.06], "C3–Rh(s)": [2.3], "C5–Rh(s)": [1.98, 2.09], "C6–Rh(s)": [2.37], "C8–Rh(s)": [2.16], "C10–Rh(s)": [2.12, 2.14, 2.15, 2.16], "H11–Rh(s)": [1.79, 1.89]}, "own_bonds_Å": {"C1–C3": 1.45, "C3–C5": 1.43, "C5–C6": 1.46, "C6–C8": 1.43, "C8–C10": 1.45}, "bader_charge_e": -0.7, "bader_charges_e": {"C1": -0.22, "C3": -0.06, "C5": -0.18, "C6": -0.06, "C8": -0.04, "C10": -0.37}, "work_function_eV": {"clean": 5.37, "with_it": 4.64}, "d_band_centre_of_the_bonded_atoms_when_clean_eV": -1.69, "largest_move_of_a_slab_atom_Å": 0.21, "wavenumbers_cm-1": "694i 156 228 241 285 318 334 419 448 457 502 511 532 589 677 693 775 846 862 952 1024 1070 1110 1143 1173 1293 1301 1326 1365 2939 2976 3034 3066", "structure_Å": "C1 0.00 0.00 1.59; H2 -0.09 0.78 2.36; C3 -0.35 -1.34 2.03; H4 -0.95 -1.43 2.95; C5 0.29 -2.51 1.50; C6 0.61 -3.79 2.12; H7 -0.09 -4.28 2.81; C8 1.99 -4.16 2.11; H9 2.40 -4.87 2.83; C10 2.77 -3.56 1.04; H11 4.22 -3.63 1.33; Rh(s) -1.28 0.47 0.05; Rh(s) 1.38 0.44 0.12; Rh(s) -1.27 -2.24 0.13; Rh(s) 1.53 -2.21 -0.01; Rh(s) 1.38 -4.95 0.20; Rh(s) 4.15 -2.19 0.09; Rh(s) 4.14 -4.90 0.07"}}, "run_times": ["a search for a fragment's poses with the learned potential PET-MAD (91 atoms): 556 s on 16 vCPUs (AMD EPYC).", "a search for a step's saddles with the learned potential PET-MAD (91 atoms): 734 s on 16 vCPUs (AMD EPYC).", "rev-vdW-DF2 search for a saddle and its ends in our DFT code, with the learned potential PET-MAD choosing the steps, 2 runs (91 atoms): 1,262 to 2,470 s each on 16 vCPUs (Intel Xeon).", "rev-vdW-DF2 relaxation of a slab in our DFT code (80 atoms): 67 s on 16 vCPUs (Intel Xeon).", "rev-vdW-DF2 single point on a slab in our DFT code, with a search for lower electronic states, 3 runs (80 to 91 atoms): 36 to 509 s each on 16 vCPUs (AMD EPYC).", "r²SCAN+rVV10 single point on a slab in our DFT code, with a search for lower electronic states, 2 runs (80 to 91 atoms): 157 to 650 s each on 16 vCPUs (AMD EPYC, Intel Xeon).", "optB88-vdW single point on a slab in our DFT code, with a search for lower electronic states, 2 runs (80 to 91 atoms): 77 to 129 s each on 16 vCPUs (AMD EPYC, Intel Xeon).", "RPBE single point on a slab in our DFT code, with a search for lower electronic states, 2 runs (80 to 91 atoms): 86 to 153 s each on 16 vCPUs (AMD EPYC, Intel Xeon).", "searches for saddles and their ends with a learned potential, and not DFT (91 atoms): 29 s on one shared H100.", "rev-vdW-DF2 force constants of an adsorbate by finite differences in our DFT code, 2 runs (91 atoms): 881 to 896 s each on 16 vCPUs (AMD EPYC, Intel Xeon)."]}